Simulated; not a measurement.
{"formula": "C11H10Cl2N2O9", "space_group": "P2_12_12", "property": "Bader charges", "method": {"name": "r²SCAN+rVV10, with Bader's analysis of the density", "program": "our DFT code", "known_error": "In our tests on over 100 crystals, our DFT code's and VASP's mean charges of an element differed by 0.01 e in the median, and by about 0.3 e at most, in perchlorates, where our DFT code's match a calculation with all the electrons."}, "notes": ["Sites are numbered by element in the order of the structure's list, and are given only where an element's atoms differ by 0.05 e or more.", "A Bader charge is not an oxidation state: in a salt it's usually smaller, and in an alloy it also counts how the atoms share the space.", "Our own script averages the atoms' charges, and gives any maximum of the density on a bond between two like atoms of a non-metal or metalloid to those atoms.", "The remaining notes are on the crystal's structure and ground state.", "In a crystal of molecules, the gap in r²SCAN+rVV10 was typically 35 to 45% narrower than by G₀W₀ in our tests."], "values": {"mean_charges_e": {"C": 0.3, "H": 0.23, "O": -1.06, "N": -1.34, "Cl": 3.3}, "charges_of_unlike_sites_e": {"C1": 1.09, "C2": 0.03, "C3": 0.49, "C4": 0.04, "C5": 0.53, "C6": 0.02, "H1": 0.16, "H2": 0.14, "H3": 0.18, "H4": 0.15, "H5": 0.53, "O1": -1.16, "O2": -1.04, "O3": -1.05, "O4": -1.05, "O5": -1.05}, "mean_basin_volumes_Å3": {"C": 9.7, "H": 4.7, "O": 16.8, "N": 12.2, "Cl": 5.5}}, "structure": {"cell": {"a": 8.43, "b": 14.665, "c": 5.521}, "sites": [["C", "2a", 0, 0, 0.2364], ["C", "4c", 0.128, 0.9528, 0.1011], ["C", "4c", 0.1131, 0.3691, 0.1036], ["C", "4c", 0.1763, 0.4447, 0.2148], ["C", "4c", 0.1942, 0.8757, 0.2045], ["C", "4c", 0.1927, 0.9873, 0.8882], ["H", "4c", 0.0101, 0.3325, 0.1688], ["H", "4c", 0.1241, 0.4706, 0.38], ["H", "4c", 0.1487, 0.8445, 0.3682], ["H", "4c", 0.1449, 0.0483, 0.8061], ["H", "4c", 0.1329, 0.2803, 0.8204], ["O", "2a", 0, 0, 0.4566], ["O", "4c", 0.099, 0.7491, 0.7051], ["O", "4c", 0.1076, 0.588, 0.6667], ["O", "4c", 0.1642, 0.169, 0.2043], ["O", "4c", 0.2471, 0.6809, 0.3889], ["N", "4c", 0.1809, 0.3367, 0.9006], ["Cl", "4c", 0.1978, 0.6713, 0.64]], "relaxed_in": "r²SCAN+rVV10", "starting_structure": "a measured one from the Crystallography Open Database"}, "ground_state": {"method": "r²SCAN+rVV10", "program": "our DFT code", "energy_above_hull_meV_per_atom": 678, "magnetic_order": "none"}, "notes_on_the_results": {"notes": ["The remaining notes are on the crystal's structure and ground state.", "Its volume ends 6% smaller than in the measured structure from which it began. The calculation leaves out thermal and zero-point expansion."]}, "run_times": {"this_property": ["Our DFT code, r²SCAN+rVV10 single point with Bader charges (68 atoms, 60 k-points): 98 s on 16 vCPUs (Intel Xeon)."]}}